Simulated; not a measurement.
{"formula": "Zn4MnOS4", "space_group": "Cm", "property": "magnetic ordering temperature, exchange couplings and magnons", "method": {"name": "r²SCAN fit to collinear orders' energies, with a classical Monte Carlo", "program": "The DFT code and UppASD 6.0.2", "known_error": "On insulators in our tests, it came within a quarter of the measured ordering temperature for 8 of 17, and was mostly too high."}, "notes": ["The couplings are from the energies of collinear orders, with the relaxed crystal held. 14 runs were made, in cells of up to 40 atoms. The k-meshes have 12 to 36 points.", "The Curie–Weiss temperature is much rougher than an ordering temperature, and can have the wrong sign where couplings compete.", "A coupling's neighbours are the number of such pairs that an atom of its first site has, on average.", "With the same couplings, quantum spins S would have mean-field and Curie–Weiss temperatures (S + 1)/S times as large as these classical ones.", "For Cr, Mn, Fe and Ni, r²SCAN's couplings are about 1.2 to 2.2 times too strong (judging by Alaei et al., arXiv:2504.15764). Classical spins order too low, which partly hides that in the temperature.", "The remaining notes are on the crystal's structure and ground state.", "r²SCAN can choose the wrong magnetic order, or give one to a crystal that really has none."], "caution": "Some of these results are doubtful; see the notes after them.", "values": {"neel_temperature_K": null, "mean_field_temperature_K": 320, "curie_weiss_temperature_K": -350, "model_keeps_the_order": true, "magnon_bandwidth_meV": 32, "fastest_magnon_speed_km_per_s": 18, "mean_spins_with_what_they_induce_μB": {"Mn": 5.0}, "chief_couplings": [{"pair": "Mn–Mn", "distance_Å": 3.71, "neighbours": 2, "spins": "opposed", "J_meV": -42.8}, {"pair": "Mn–Mn", "distance_Å": 6.44, "neighbours": 4, "spins": "half opposed", "J_meV": -0.27}, {"pair": "Mn–Mn", "distance_Å": 7.41, "neighbours": 2, "spins": "parallel", "J_meV": -1.4}, {"pair": "Mn–Mn", "distance_Å": 8.25, "neighbours": 4, "spins": "half opposed", "J_meV": -0.22}]}, "structure": {"cell": {"a": 12.325, "b": 3.707, "c": 9.156, "beta": 120.44}, "sites": [["Zn", "2a", 0, 0, 0], ["Zn", "2a", 0.1848, 0, 0.752], ["Zn", "2a", 0.372, 0, 0.5915], ["Zn", "2a", 0.6198, 0, 0.4305], ["Mn", "2a", 0.805, 0, 0.1882], ["O", "2a", 0.1954, 0, 0.5416], ["S", "2a", 0.4103, 0, 0.3638], ["S", "2a", 0.6026, 0, 0.1642], ["S", "2a", 0.7879, 0, 0.9163], ["S", "2a", 0.989, 0, 0.7397]], "relaxed_in": "r²SCAN", "starting_structure": "a calculated one, made by putting other elements into a structure from the Materials Project or the Crystallography Open Database and relaxing it with the learned potential PET-OMat"}, "ground_state": {"method": "r²SCAN", "program": "dft", "energy_above_hull_meV_per_atom": 91, "magnetic_order": "antiferromagnetic"}, "notes_on_the_results": {"notes": ["They are fitted to E = −Σ J e·e over pairs of unit vectors, so a positive J favours parallel spins. There are 4 couplings, out to 8.3 Å, which take in those of longer bonds. The fit misses the energies by 0.22 meV per spin, where those energies span 87 meV per spin.", "All of one atom's couplings add up to: Mn +82.8 meV. In such a sum each counts as positive where it favours this order. In the model, parallel spins lie 87 meV per spin above this order, with the structure held.", "In the model this order is stable against every small turn, so no spiral, canting or other order lies lower.", "In a classical Monte Carlo (UppASD) it orders at 11 K, against 320 K in mean field. Its couplings of over a twentieth of the strongest join the spins only into chains. The Monte Carlo's figure then rests on what little holds the order together, and on the shape of the sample that was simulated, so it isn't given as a value. Whether and where the real crystal orders would also depend on quantum fluctuations and on the anisotropy, which is left out.", "The magnons are from linear spin-wave theory without anisotropy. The long waves' speed in the slowest direction couldn't be settled.", "The remaining notes are on the crystal's structure and ground state.", "Without a U, the gap in r²SCAN of a compound with moments on an open d shell can be several times too narrow."]}, "run_times": {"this_property": ["r²SCAN single point, 12 runs (spin-polarised): from 9 s (20 atoms, 36 k-points) to 22 s (40 atoms, 18 k-points) on 16 vCPUs (AMD EPYC), summing to 3.0 min.", "r²SCAN single point, 2 runs (20 atoms, 30 k-points, spin-polarised): 28 to 31 s each on 4 vCPUs (AMD EPYC).", "UppASD, classical Heisenberg Monte Carlo temperature scan with the model's ground state and spin waves (2 spins and 12 couplings per cell, supercells of some thousands of spins): 19 s on 16 vCPUs (Intel Xeon).", "Together these used 56 vCPU-minutes."]}}